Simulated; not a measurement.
{"formula": "Y2RuPt3Ge4", "space_group": "P-4m2", "property": "electric field gradients and quadrupole couplings", "method": {"name": "r²SCAN", "program": "dft", "known_error": "These runs use's own PAW data, which differ from the ground state's."}, "notes": ["The gradients are for atoms at rest. Vzz is the tensor's principal value of largest size. A coupling is the size of eQVzz/h, for the isotope's tabulated quadrupole moment Q (Stone, IAEA, INDC(NDS)-0833, 2021). A site's number counts its element's sites in the structure's order.", "Spin–orbit coupling is left out, which can move the gradients at and beside Pt. In our tests it moved some heavy elements' by next to nothing, and Bi's in Bi₂Se₃ by over half."], "caution": "Some of these results are doubtful; see the notes after them.", "structure": {"cell": {"a": 4.177, "c": 10.378}, "sites": [["Y", "2g", 0, 0.5, 0.2487], ["Ru", "1a", 0, 0, 0], ["Pt", "1b", 0.5, 0.5, 0], ["Pt", "2g", 0, 0.5, 0.6356], ["Ge", "1c", 0.5, 0.5, 0.5], ["Ge", "1d", 0, 0, 0.5], ["Ge", "2g", 0, 0.5, 0.8704]], "relaxed_in": "r²SCAN", "starting_structure": "a calculated one from the Alexandria database"}, "values": {"sites": {"Y": {"Vzz_1e21_V_per_m2": 2.78, "asymmetry": 0.39}, "Ru": {"Vzz_1e21_V_per_m2": -2.17, "asymmetry": 0.0, "isotope": "101Ru", "quadrupole_coupling_size_MHz": 24.2, "highest_NQR_line_MHz": 7.25}, "Pt1": {"Vzz_1e21_V_per_m2": 9.7, "asymmetry": 0.0, "Vzz_axis": "along c"}, "Pt2": {"Vzz_1e21_V_per_m2": -2.59, "asymmetry": 0.63, "Vzz_axis": "along c (towards a neighbouring Ge)"}, "Ge1": {"Vzz_1e21_V_per_m2": -6.67, "asymmetry": 0.0, "isotope": "73Ge", "quadrupole_coupling_size_MHz": 31.6, "highest_NQR_line_MHz": 5.27}, "Ge2": {"Vzz_1e21_V_per_m2": -6.8, "asymmetry": 0.0, "isotope": "73Ge", "quadrupole_coupling_size_MHz": 32.2, "highest_NQR_line_MHz": 5.37}, "Ge3": {"Vzz_1e21_V_per_m2": 4.53, "asymmetry": 0.26, "isotope": "73Ge", "quadrupole_coupling_size_MHz": 21.5, "highest_NQR_line_MHz": 3.56}}}, "ground_state": {"method": "r²SCAN", "program": "dft", "energy_above_hull_meV_per_atom": 0, "magnetic_order": "none"}, "notes_on_the_results": {"notes": ["By Löwdin's projections in the DFT code, Pt1's d orbitals hold 8.94 electrons, and dxy + dx²−y² − (dxz + dyz)/2 − dz² is −0.10, with z along the axis of Vzz; Pt2's d orbitals hold 8.97 electrons, and dxy + dx²−y² − (dxz + dyz)/2 − dz² is −0.01, with z along the axis of Vzz. These counts move charge from anions to cations, so they compare only between sites with like neighbours, and to about 0.03 electron. A positive imbalance makes Vzz more positive, but uneven p orbitals, which aren't counted, often outweigh it.", "The gradient at Pt1 and Pt2 is what is left of large parts that cancel.", "At Y, Ru, Ge1, Ge2 and Ge3, a coarser mesh of k-points may change the gradient by up to a quarter, or by 0.04 × 10²¹ V/m² where it is small.", "We haven't compared a gradient at Pt1 and Pt2 with measurement, so the known error doesn't cover it."]}, "run_times": {"this_property": ["r²SCAN single point with electric field gradients (10 atoms, 2,250 k-points): 72 s on 4 vCPUs (Intel Xeon).", "r²SCAN single point with electric field gradients on a coarser k-mesh as a check (10 atoms, 1,014 k-points): 2.0 min on 4 vCPUs (Intel Xeon).", "r²SCAN single point (10 atoms, 486 k-points): 37 s on 4 vCPUs (AMD EPYC).", "Together these used 15 vCPU-minutes."]}}